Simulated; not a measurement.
{"formula": "ThH2I2", "space_group": "R-3m", "property": "Bader charges", "method": {"name": "r²SCAN+rVV10, with Bader's analysis of the density", "program": "our DFT code", "known_error": "In our tests on over 100 crystals, our DFT code's and VASP's mean charges of an element differed by 0.01 e in the median, and by about 0.3 e at most, in perchlorates, where our DFT code's match a calculation with all the electrons."}, "notes": ["A Bader charge is not an oxidation state: in a salt it's usually smaller, and in an alloy it also counts how the atoms share the space.", "Our own script averages the atoms' charges, and gives any maximum of the density on a bond between two like atoms of a non-metal or metalloid to those atoms.", "The values leave out spin–orbit coupling.", "The remaining notes are on the crystal's structure and ground state.", "The gap in r²SCAN+rVV10 is typically 20 to 30% too narrow, by our tests.", "With spin–orbit coupling a gap in r²SCAN+rVV10 is usually too narrow, so it needn't be nearer the real one than the gap without."], "structure": {"cell": {"a": 3.957, "c": 26.714}, "sites": [["Th", "3a", 0, 0, 0], ["H", "6c", 0, 0, 0.3179], ["I", "6c", 0, 0, 0.4235]], "relaxed_in": "r²SCAN+rVV10", "starting_structure": "a calculated one from the Alexandria database"}, "values": {"mean_charges_e": {"Th": 2.23, "H": -0.59, "I": -0.52}, "mean_basin_volumes_Å3": {"Th": 20.0, "H": 6.5, "I": 42.3}}, "ground_state": {"method": "r²SCAN+rVV10", "program": "our DFT code", "energy_above_hull_meV_per_atom": 14, "magnetic_order": "none"}, "notes_on_the_results": {"notes": ["The basins leave out 3% of the cell, where the density is under 0.001 electrons per bohr³.", "The remaining notes are on the crystal's structure and ground state.", "The crystal lies 14 meV per atom above another structure of this formula, one from our own calculations in space group P-3m1."]}, "run_times": {"this_property": ["Our DFT code, r²SCAN+rVV10 single point with Bader charges (5 atoms, 392 k-points): 14 s on 4 vCPUs (Intel Xeon)."]}}